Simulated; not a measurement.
{"formula": "Pb2O3", "space_group": "P2_1/c", "property": "surface energy and band edges", "of": {"face": "(1 0 0)", "termination": "Pb, with O at 0.14 Å and O at 1.38 Å beneath it as cut"}, "method": {"name": "r²SCAN on a slab, with HSE06 for the band edges that are marked so", "program": "dft", "known_error": "In our tests on ten faces, ionisation energies were on average 0.4 eV off in HSE06 and 0.8 in r²SCAN, and up to 1.1 and 1.7 too low (MgO), and seven faces' affinities 0.3 and 0.4 eV off on average, and up to 0.9 and 1.2; the surface energy is untested."}, "notes": ["The cut breaks 9.0 Pb–O (2.44 Å) bonds per nm², besides 9.0 Pb–O (2.99 Å) contacts, for the two new faces together.", "The slab is bare and stoichiometric. A learned potential (PET-OMat) chose its cut and starting positions, from which r²SCAN relaxed it, with its middle held. A reconstruction may have been missed.", "The values leave out spin–orbit coupling.", "The remaining notes are on the crystal's structure and ground state.", "The gap in r²SCAN is typically 20 to 30% too narrow, by our tests."], "caution": "The crystal's structure or ground state is in some doubt; see the notes after the results.", "values": {"surface_energy_J_per_m2": 0.42, "ionisation_energy_eV": 5.61, "electron_affinity_eV": 4.2, "ionisation_energy_hse06_eV": 5.96, "electron_affinity_hse06_eV": 3.96, "gap_at_face_eV": 1.41, "tensile_surface_stress_averaged_over_directions_N_per_m": 1.5, "outer_atoms_move_out_from_slab_middle_A": {"Pb": -0.15}}, "structure": {"cell": {"a": 7.603, "b": 5.672, "c": 7.878, "beta": 113.01}, "sites": [["Pb", "4e", 0.0872, 0.2457, 0.1165], ["Pb", "4e", 0.3876, 0.7421, 0.8498], ["O", "4e", 0.063, 0.0695, 0.3584], ["O", "4e", 0.1906, 0.5899, 0.5511], ["O", "4e", 0.3677, 0.1271, 0.762]], "relaxed_in": "r²SCAN", "starting_structure": "a calculated one from the Materials Project", "slab": {"atoms": 60, "thickness_A": 21.0, "surface_cell": {"a": 5.67, "b": 7.88, "gamma": 90.0}}}, "ground_state": {"method": "r²SCAN", "program": "dft", "energy_above_hull_meV_per_atom": 9, "magnetic_order": "none"}, "notes_on_the_results": {"notes": ["The remaining notes are on the crystal's structure and ground state.", "Learned potentials relaxed some other structures of this formula and put them higher, and DFT didn't calculate them, so one may still be lower."]}, "run_times": {"this_property": ["The learned potential PET-OMat, first guess at the structure, which DFT may not use (20 atoms): 11 s on 4 vCPUs (AMD EPYC).", "The learned potential PET-OMat, screening and relaxations of candidate slabs, 3 runs (at most 128 atoms): from 89 s (1 face) to 7.8 min (17 faces) on 16 vCPUs, summing to 11 min.", "r²SCAN relaxation in a fixed cell, 6 runs (cell with vacuum): from 47 s (40 atoms, 6 k-points, 4 steps) to 6.5 min (60 atoms, 6 k-points, 8 steps) on 16 vCPUs, summing to 13 min.", "r²SCAN single point, 6 runs (12 k-points, cell with vacuum): from 16 s (40 atoms) to 2.6 min (60 atoms) on 16 vCPUs, summing to 5.4 min.", "r²SCAN single point, 6 runs: from 12 s (20 atoms, 48 k-points) to 2.3 min (40 atoms, 6 k-points, cell with vacuum) on 4 vCPUs, summing to 5.3 min.", "r²SCAN single point with band energies, 3 runs (60 atoms, 12 k-points, bands at 22 k-points, cell with vacuum): 62 s to 3.2 min each on 16 vCPUs (AMD EPYC), summing to 7.2 min.", "r²SCAN single point with band energies, 2 runs (20 atoms, bands at 1 k-point): 18 s (24 k-points) and 31 s (75 k-points) on 4 vCPUs (Intel Xeon).", "HSE06 single point with band energies (20 atoms, 75 k-points, bands at 2 k-points): 6.8 min on 16 vCPUs (AMD EPYC).", "HSE06 single point, 3 runs (40 atoms, 6 k-points, cell with vacuum): 4.0 to 13 min each on 16 vCPUs (AMD EPYC), summing to 27 min.", "Together these used 19 vCPU-hours.", "These runs were for 3 cuts of its faces together."]}}